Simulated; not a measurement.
{"material": "amorphous SiO₂/largely crystalline HfO₂ with an oxide layer of 75% Eu and 25% Ga", "family": "dipole layers between amorphous silica and largely crystalline hafnia", "design": {"dopant": "Ga", "codopant": "Eu", "share": 75}, "added_cations_1e14_per_cm2": {"Eu": 5.44, "Ga": 1.81}, "method": "Learned potentials made this structure. NEP89 quenched the two films, and PET-MAD relaxed them, and then, with every mass set to 25 u, melted the middle of the stack at 5000 K, held it at 3200 K for 4.5 ps, cooled it to 1400 K in 9 ps and then to 100 K, and relaxed it. r²SCAN in VASP at 420 eV (PAW, Γ point, dipole correction) then relaxed it for up to 12 steps, towards 0.12 eV/Å. Atoms tagged 0 stayed where the potentials put them, and those tagged 2 moved as one body. A threshold shift is the vacuum step of a blank, which is the same stack with a layer of HfO₂, less this stack's. The learned potential is poor for open 4f shells, so it melted Y in place of Eu, and only the DFT relaxation tells the two apart. There Eu is trivalent, with its 4f electrons held in the core, so their levels are left out of the gap. Our DFT code has no PAW file of Eu, Gd or Yb with 4f in the core, so VASP calculated these cells. The undoped ones are our DFT code's.", "check_against_measurements": "This method missed its check: for six elements, differences between mean shifts were 0.32 V off, where 0.25 was allowed and predicting no change gives 0.44. That supports a large change's direction, and not its size. The other quantities are unchecked. No measured shift was compared for Eu. No measured shift was compared for Ga.", "limits": "There is no silicon channel, gate metal or fixed charge, and the layer was put at the interface by hand. The potentials have no explicit long-range electrostatics. PET-MAD's energies favour large dipoles more than r²SCAN's do, so it probably exaggerates differences between layers. The slab's free faces can set its gap. The melt's height is fixed by an assumed volume for each oxide, which the added thickness mostly repeats.", "note": "This is one small glass. Its step scatters from glass to glass by 0.6 to 1.2 V, depending on the layer, so only the mean of many is a prediction. A state's shares are of its weight inside VASP's PAW spheres, and another division would give other shares.", "zero_of_the_shifts": "The blank only adds HfO₂ to HfO₂, which should shift nothing, yet its vacuum step lies 0.26 ± 0.05 V from that of the stack with no layer, for an unknown cause. So the zero of these shifts is unsure by about that much, and those from the blank were mostly more negative than the measured ones.", "threshold_shift_of_all_cells_V": {"mean": -0.338, "standard_error": 0.074, "cells": 128, "mean_from_the_stack_with_no_layer": -0.073}, "r2SCAN": {"vacuum_step_hafnia_less_silica_eV": -2.534, "slab_gap_eV": 3.215, "highest_filled_state_shares": {"Si": 0.0, "O": 0.91, "Hf": 0.0, "Eu": 0.08, "Ga": 0.0}, "lowest_empty_state_shares": {"Si": 0.0, "O": 0.15, "Hf": 0.83, "Eu": 0.0, "Ga": 0.02}, "threshold_shift_V": 1.061, "largest_force_left_eV_per_angstrom": 0.089, "dopants": {"Eu": {"effective_coordination_number": 4.94, "oxygen_bond_angstrom": 2.277, "share_of_its_oxygens_on_Si": 0.56, "share_of_its_oxygens_on_Hf": 0.52}, "Ga": {"effective_coordination_number": 4.46, "oxygen_bond_angstrom": 1.915, "share_of_its_oxygens_on_Si": 0.11, "share_of_its_oxygens_on_Hf": 1.0}}, "Si_O_Si_bridges": 39, "oxygens_on_one_Si": 18, "O_O_bonds": 0}, "structure_from_the_learned_potentials": {"cell_angstrom": [10.5, 10.5, 29.0], "elements": "Si Si O O O O O Si O O Si O O O Si O O O Si O O Si Si O O O O Si O O O O Si O Si O Si O Si O O O O O Si O Si Si Si O O Si Si O O O O O O Si O O O O O Si O Si Si O Si O O O O Hf O Hf Hf Hf O O O O O O Hf Hf Hf O O O Hf Hf Hf O O O O O Hf O O O O Hf Hf O O Hf O Hf O O O Hf Hf O O O Hf Hf O O Hf O Hf Hf O Hf O Hf O O O O O O O O O O O O O O Eu Eu Eu Eu O Ga O O O O Eu Ga O O Eu O O O", "tags": "00011101010000001100100100011011000111101101111110000000010110110001011022212212211211211212211211212222111122221212121212111122212211111111222211111111111111111111", "positions_angstrom": [[7.484, 8.54, 6.106], [7.099, 0.85, 6.095], [1.597, 6.34, 5.764], [3.28, 10.164, 14.21], [9.486, 7.711, 16.821], [8.713, 10.056, 11.56], [4.735, 9.194, 8.773], [4.728, 9.738, 13.608], [6.748, 2.186, 5.229], [0.552, 0.586, 10.707], [2.865, 2.581, 6.231], [6.34, 3.605, 7.339], [8.898, 7.745, 6.153], [1.711, 3.65, 5.795], [1.023, 4.974, 6.406], [5.766, 0.5, 6.995], [5.774, 0.364, 14.278], [10.292, 4.888, 13.072], [5.43, 6.338, 5.87], [4.28, 2.982, 5.591], [6.144, 1.747, 11.677], [6.027, 9.98, 8.245], [9.657, 0.68, 7.925], [9.918, 2.85, 11.28], [5.428, 6.012, 7.485], [2.886, 7.628, 7.721], [1.308, 4.886, 8.008], [9.772, 3.399, 12.812], [1.409, 6.333, 10.233], [9.919, 5.189, 6.214], [6.406, 0.196, 9.665], [6.819, 2.32, 16.093], [6.574, 5.019, 8.122], [10.076, 2.051, 8.72], [5.82, 3.424, 5.798], [1.82, 2.79, 10.08], [5.305, 0.636, 10.825], [8.228, 3.035, 13.29], [1.612, 7.753, 11.0], [6.456, 7.503, 5.44], [3.969, 1.185, 10.07], [9.633, 5.067, 9.786], [7.07, 8.876, 7.654], [0.109, 8.484, 11.023], [8.203, 5.699, 10.335], [6.874, 4.834, 9.698], [10.33, 1.794, 15.2], [0.618, 7.652, 16.78], [9.949, 9.917, 10.54], [3.097, 2.569, 7.831], [2.08, 8.963, 5.635], [1.762, 10.338, 6.465], [2.645, 7.499, 6.116], [8.332, 1.097, 7.115], [2.472, 10.2, 7.909], [7.482, 9.965, 5.295], [10.321, 6.966, 8.165], [2.571, 8.703, 10.119], [4.007, 6.961, 5.427], [0.445, 5.771, 9.091], [9.34, 0.491, 14.819], [2.395, 1.121, 5.711], [9.464, 9.977, 8.994], [4.325, 3.742, 10.097], [0.201, 0.15, 6.795], [9.241, 6.435, 7.043], [7.943, 5.784, 7.735], [0.366, 2.123, 10.181], [3.154, 8.936, 8.643], [8.145, 7.275, 10.162], [3.351, 2.633, 9.485], [5.884, 4.93, 5.142], [5.595, 4.157, 21.841], [5.597, 7.658, 21.835], [8.123, 0.664, 22.035], [9.018, 9.041, 15.187], [8.12, 7.662, 22.032], [4.339, 0.657, 23.418], [5.378, 0.626, 19.794], [9.588, 4.16, 23.43], [2.869, 7.654, 22.026], [1.329, 5.941, 20.107], [6.778, 5.918, 20.14], [0.348, 0.67, 21.837], [4.197, 5.912, 19.425], [1.673, 2.404, 20.234], [4.34, 4.155, 23.424], [7.934, 6.064, 18.189], [0.521, 0.71, 19.611], [5.628, 2.409, 23.798], [7.707, 9.098, 13.759], [0.344, 4.158, 21.847], [9.589, 7.661, 23.419], [5.729, 0.691, 16.283], [0.474, 4.035, 19.667], [3.189, 2.403, 23.853], [1.101, 9.364, 20.244], [2.098, 4.02, 18.161], [0.38, 9.412, 23.781], [4.318, 9.422, 19.697], [1.757, 9.408, 22.314], [0.346, 7.656, 21.837], [2.873, 0.661, 22.028], [3.19, 9.405, 23.839], [6.438, 7.708, 18.212], [7.96, 9.284, 18.459], [5.65, 4.108, 19.718], [9.019, 7.688, 19.303], [8.439, 5.916, 23.852], [9.592, 0.662, 23.422], [5.599, 0.668, 21.839], [1.753, 2.408, 22.327], [9.772, 2.424, 19.531], [5.628, 9.409, 23.786], [6.743, 2.439, 20.217], [7.005, 5.91, 22.324], [2.587, 10.41, 16.066], [8.12, 4.161, 22.044], [9.878, 7.672, 13.976], [3.19, 5.91, 23.85], [5.248, 7.676, 19.81], [7.007, 9.412, 22.322], [1.946, 0.726, 18.194], [7.319, 9.336, 16.426], [5.573, 7.74, 16.103], [9.526, 4.928, 18.534], [4.337, 7.655, 23.414], [1.752, 5.905, 22.326], [8.441, 9.411, 23.85], [2.658, 5.984, 18.021], [0.379, 5.912, 23.798], [7.004, 2.412, 22.329], [1.05, 8.983, 15.969], [7.809, 5.45, 11.897], [6.853, 9.447, 20.2], [3.924, 1.53, 16.67], [1.354, 7.616, 18.243], [9.543, 2.734, 16.246], [6.615, 0.586, 18.207], [5.602, 4.339, 13.705], [8.441, 2.41, 23.858], [5.628, 5.909, 23.79], [0.38, 2.407, 23.801], [2.869, 4.157, 22.041], [0.187, 2.441, 13.756], [4.066, 6.613, 16.802], [5.922, 3.946, 11.676], [7.146, 4.195, 14.981], [1.03, 6.342, 13.925], [7.679, 0.786, 13.074], [4.512, 9.452, 16.619], [0.322, 7.671, 19.901], [1.251, 1.274, 15.709], [1.3, 6.285, 16.192], [6.854, 4.268, 18.15], [2.082, 7.448, 12.478], [8.24, 2.409, 17.974], [2.918, 2.293, 18.129], [5.135, 8.264, 14.209], [7.129, 6.211, 16.224], [8.493, 7.8, 12.222], [4.387, 2.437, 19.272], [4.971, 9.959, 11.973], [9.42, 0.09, 18.45]]}, "structure_after_r2SCAN": {"cell_angstrom": [10.5, 10.5, 29.0], "elements": "Si Si O O O O O Si O O Si O O O Si O O O Si O O Si Si O O O O Si O O O O Si O Si O Si O Si O O O O O Si O Si Si Si O O Si Si O O O O O O Si O O O O O Si O Si Si O Si O O O O Hf O Hf Hf Hf O O O O O O Hf Hf Hf O O O Hf Hf Hf O O O O O Hf O O O O Hf Hf O O Hf O Hf O O O Hf Hf O O O Hf Hf O O Hf O Hf Hf O Hf O Hf O O O O O O O O O O O O O O Eu Eu Eu Eu O Ga O O O O Eu Ga O O Eu O O O", "tags": "00011101010000001100100100011011000111101101111110000000010110110001011022212212211211211212211211212222111122221212121212111122212211111111222211111111111111111111", "positions_angstrom": [[7.484, 8.54, 6.106], [7.099, 0.85, 6.095], [1.597, 6.34, 5.764], [3.352, 10.231, 14.167], [9.588, 7.884, 16.811], [8.73, 10.02, 11.533], [4.735, 9.194, 8.773], [4.795, 9.801, 13.559], [6.748, 2.186, 5.229], [0.543, 0.598, 10.72], [2.865, 2.581, 6.231], [6.34, 3.605, 7.339], [8.898, 7.745, 6.153], [1.711, 3.65, 5.795], [1.023, 4.974, 6.406], [5.766, 0.5, 6.995], [5.855, 0.41, 14.232], [10.179, 5.139, 12.851], [5.43, 6.338, 5.87], [4.28, 2.982, 5.591], [6.145, 1.84, 11.634], [6.027, 9.98, 8.245], [9.657, 0.68, 7.925], [9.907, 2.855, 11.292], [5.428, 6.012, 7.485], [2.886, 7.628, 7.721], [1.308, 4.886, 8.008], [9.761, 3.586, 12.748], [1.421, 6.332, 10.23], [9.919, 5.189, 6.214], [6.414, 0.242, 9.636], [6.937, 2.364, 16.012], [6.574, 5.019, 8.122], [10.076, 2.051, 8.72], [5.82, 3.424, 5.798], [1.8, 2.805, 10.081], [5.326, 0.705, 10.788], [8.265, 3.159, 13.294], [1.655, 7.748, 10.989], [6.456, 7.503, 5.44], [3.978, 1.245, 10.058], [9.628, 5.075, 9.806], [7.07, 8.876, 7.654], [0.161, 8.486, 11.032], [8.188, 5.723, 10.323], [6.867, 4.858, 9.694], [10.492, 1.976, 15.135], [0.719, 7.82, 16.751], [9.971, 9.9, 10.527], [3.097, 2.569, 7.831], [2.08, 8.963, 5.635], [1.762, 10.338, 6.465], [2.645, 7.499, 6.116], [8.332, 1.097, 7.115], [2.472, 10.2, 7.909], [7.482, 9.965, 5.295], [10.321, 6.966, 8.165], [2.591, 8.717, 10.122], [4.007, 6.961, 5.427], [0.442, 5.769, 9.092], [9.556, 0.648, 14.711], [2.395, 1.121, 5.711], [9.495, 9.963, 8.983], [4.252, 3.823, 10.054], [0.201, 0.15, 6.795], [9.241, 6.435, 7.043], [7.943, 5.784, 7.735], [0.354, 2.129, 10.18], [3.154, 8.936, 8.643], [8.184, 7.3, 10.17], [3.321, 2.668, 9.462], [5.884, 4.93, 5.142], [5.642, 4.302, 21.753], [5.644, 7.802, 21.746], [8.17, 0.808, 21.947], [9.203, 9.21, 15.17], [8.167, 7.806, 21.944], [4.386, 0.802, 23.33], [5.434, 0.773, 19.718], [9.635, 4.304, 23.342], [2.916, 7.799, 21.937], [1.389, 6.061, 20.038], [6.842, 6.055, 20.07], [0.395, 0.815, 21.749], [4.27, 6.071, 19.372], [1.759, 2.556, 20.16], [4.387, 4.3, 23.336], [7.988, 6.207, 18.145], [0.602, 0.854, 19.542], [5.676, 2.554, 23.71], [7.866, 9.156, 13.807], [0.391, 4.302, 21.759], [9.636, 7.805, 23.331], [5.864, 0.751, 16.224], [0.546, 4.168, 19.593], [3.236, 2.548, 23.765], [1.175, 9.517, 20.177], [2.176, 4.172, 18.072], [0.427, 9.556, 23.693], [4.399, 9.572, 19.595], [1.804, 9.552, 22.226], [0.394, 7.801, 21.748], [2.92, 0.805, 21.94], [3.237, 9.55, 23.751], [6.524, 7.863, 18.147], [8.029, 9.43, 18.405], [5.694, 4.264, 19.639], [9.065, 7.818, 19.259], [8.486, 6.06, 23.764], [9.639, 0.806, 23.334], [5.646, 0.812, 21.751], [1.8, 2.552, 22.239], [9.87, 2.554, 19.539], [5.675, 9.553, 23.698], [6.796, 2.603, 20.146], [7.052, 6.054, 22.236], [2.697, 10.56, 16.005], [8.167, 4.305, 21.956], [10.113, 7.784, 14.077], [3.237, 6.055, 23.762], [5.324, 7.832, 19.73], [7.054, 9.556, 22.234], [1.999, 0.882, 18.105], [7.457, 9.545, 16.393], [5.653, 7.849, 16.052], [9.553, 5.038, 18.506], [4.384, 7.799, 23.326], [1.799, 6.049, 22.238], [8.488, 9.555, 23.762], [2.731, 6.123, 17.958], [0.426, 6.057, 23.71], [7.052, 2.556, 22.241], [1.153, 9.188, 16.009], [7.738, 5.486, 11.886], [6.905, 9.585, 20.142], [4.063, 1.624, 16.64], [1.46, 7.762, 18.217], [9.715, 2.823, 16.265], [6.683, 0.708, 18.172], [5.488, 4.478, 13.764], [8.488, 2.554, 23.77], [5.675, 6.053, 23.702], [0.428, 2.552, 23.713], [2.916, 4.301, 21.953], [0.287, 2.83, 13.777], [4.168, 6.729, 16.767], [5.796, 4.064, 11.666], [7.136, 4.328, 14.971], [1.185, 6.269, 13.904], [7.762, 0.879, 12.999], [4.617, 9.556, 16.548], [0.375, 7.819, 19.826], [1.455, 1.475, 15.564], [1.398, 6.439, 16.194], [6.864, 4.437, 18.052], [2.192, 7.45, 12.45], [8.313, 2.553, 17.955], [2.998, 2.437, 18.036], [5.217, 8.327, 14.157], [7.22, 6.39, 16.186], [8.624, 7.723, 12.299], [4.458, 2.594, 19.207], [5.025, 10.025, 11.936], [9.498, 0.215, 18.441]]}, "run_times": ["melt and quench of 2 cells with the learned potential PET-MAD, 64 runs (164 atoms): 2,820 to 4,438 s each on 4 vCPUs (AMD EPYC, Intel Xeon).", "r²SCAN relaxation in VASP, 128 runs (164 atoms): 998 to 4,667 s each on 16 vCPUs (AMD EPYC, Intel Xeon).", "HSE06 single point in VASP, 4 runs (164 atoms): 1,735 to 1,908 s each on 16 vCPUs (AMD EPYC, Intel Xeon)."]}